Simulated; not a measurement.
{"property": "capture of carriers at a defect's level", "host": "bixbyite Y₂O₃", "formula": "Y2O3", "space_group": "Ia-3", "defect": "Hf on a site of Y", "symbol": "Hf_Y", "level": "(0/-1)", "lies_on": "site 2 of Y's 2 kinds (6 O at a mean 2.28 Å in the crystal)", "method": "Every value is calculated by DFT, and not measured, in our plane-wave PAW DFT code. Each is under its method's name: the screened hybrid HSE06; DD-r²SCAN, which is r²SCAN with a share of 1/ε∞ = 0.267 of unscreened exact exchange; the middle-range hybrid HISS; or plain r²SCAN, whose gap is too narrow. The cell has 160 sites, on r²SCAN's lattice, with one mean-value k-point and smooth cutoffs centred on 510 eV (HSE06 and HISS) and 540 eV (DD-r²SCAN and r²SCAN). Each charge's start came from a search of many sites, shapes and spins in r²SCAN and HSE06, on an earlier build. HSE06 relaxed those starts. To find two states that a downhill path joins, one charge's structure is then given the other charge and relaxed. Each method relaxed both states at those spins, and followed each along the line through the minima, with closed shells kept unpolarised. Lower electronic states were searched for at both minima's structures, and not at the other points. The points take a looser SCF tolerance than the default, which moved a test's energy by under 0.2 meV. Where the carrier leaves its orbital on the defect, the difference of the two curves is extended as a straight line. Levels have Kumagai and Oba's correction (Phys. Rev. B 89, 195205), and count from that method's own band edges. The ions beyond the cell are added, as a second vibration that a point charge displaces, to the relaxation energies, Huang–Rhys factors, light, barriers and cross-sections. Cross-sections follow Alkauskas, Yan and Van de Walle (Phys. Rev. B 90, 075202), on each method's anharmonic curves. All take HSE06's electron–phonon coupling with the bands within 26 meV of the edge, uncorrected for the cell's charge, and a point charge's Sommerfeld factor at HSE06's harmonic mean mass. That analysis is by our own code. There is no spin–orbit coupling, dispersion term, vibrational entropy or narrowing of the gap by vibrations.", "lab_check": {"result": "This kind missed most of the marks that were set before it was compared with measurements. Only its levels passed. The figures are HSE06's, mostly for Si, Ge and GaN, and no gate oxide or silicon nitride was checked.", "levels": "Passed in HSE06 and DD-r²SCAN, and missed in the other two. 55 of 57 were found, and missed by 0.13 eV on average (10% of the gap), and by up to 0.67. DD-r²SCAN's missed by 0.13, HISS's by 0.18 and r²SCAN's by 0.28. Differences within a host missed by 0.14 eV, which is 90% of their mean size, though those over 0.2 eV had the right sign in 93% of pairs. The only three in oxides (Ga₂O₃ and ZnO) were all about 0.4 eV too shallow (34 to 71% of their depth). HSE06's gaps of GaN and AlN are 8% too narrow, and the other hybrids' 5 to 16% too wide. Oxides' gaps may be further off.", "relaxation_energies": "Missed. 20 were too large by 0.17 eV on average (53% of the measured mean), as an offset and not a factor, and the other hybrids' were larger still. In GaN about 0.07 eV of that comes from how the measured ones are defined. Changes within a host were good to 28%, and those over 0.1 eV had the right sign in 96% of pairs. Ten phonon energies were 37% too low, largely as they leave out the ions beyond the cell.", "light": "Missed. All 16 energies were too low, by 0.45 eV on average (17%; DD-r²SCAN's missed by 12% and HISS's by 11%) and by up to 1.3 in ZnO, though changes over 0.2 eV within a host all had the right sign. Ten widths in GaN were within 11% on average, but their order was unreliable.", "cross_sections": "Missed badly. 30 of 44 got a value. The 16 that release under three times their relaxation energy were off by a median factor of 10, and by up to 10⁵. The other 14 were off by a median factor of about 6,000, and by up to 10¹⁰ or more, nearly all too low, as were all 7 at attractive centres.", "barriers": "Missed. The cross-sections' own had a value for only 11, which missed by 0.02 eV on average, or as much as their size. Of the 16 classical barriers on the curves, 8 were under 0.1 eV, and the rest were 0.12 to 2.3 eV. So a high barrier or a small cross-section here doesn't show that the real capture is slow."}, "known_error": "A random sample, of 69 levels of 25 defects, was repeated in HSE06 in a cell about twice as large, at one k-point. In gaps over 2 eV the levels moved by 0.3% of the gap on average, the relaxation energies by 1.5% of their mean and the barriers by 5% of theirs. In narrower gaps those were 1.3%, 7% and 27%, the last mostly in a few cases. Cross-sections typically moved under twofold, but at worst by over 10⁵ (in Ge). By the later, fuller set of those repeats, about one in nine distances between the minima, and one in seven Huang–Rhys factors, moved by 10% or more. Searching 26 crossings in all coordinates changed their barriers by about 20% of their mean, and lowered 5 by over 0.1 eV. In a small cell, VASP's HSE06 repeated 172 sums of the two relaxation energies to 0.3% of their mean in the wider gaps, and to 0.5% in the narrower. In one more it ended in another electronic state, and was 55% higher. A barrier that rests on an extended curve is rough. Searching 61 defects again, with three times the random moves, found a lower state at 7 of their 183 stable charges (4%).", "definitions": "Q is the mass-weighted distance along the straight line from the higher charge's minimum (x = 0) to the lower's (x = 1). A charge's relaxation energy is its energy at the other's structure above its own minimum. Its phonon energy is from the cell's curvature along Q about that minimum, and its Huang–Rhys factor counts the phonons in its relaxation. A barrier on the curves is the least classical energy at which the two states meet, with the carrier at its band's edge. Tunnelling or a crossing off the line can make a real activation energy far lower, and a repulsive centre's field adds to it. Marcus's is (released − λ)²/4λ, for the mean relaxation energy λ, where the two are within twofold. A capture is inverted if it releases more than the final charge's relaxation energy. Light's energies are vertical ones, between the level and that band's edge. They're given where they lie in the gap and both charges keep the carrier on the defect, and don't show that it glows. A width is at half height, for a Gaussian. It takes one vibration along the line for all those in the cell, and so is narrower than they would give wherever soft and stiff ones both take part. A cross-section is for direct capture by many phonons alone, into one final structure, and is the coefficient over √(3kT/m), with the density-of-states mass. It leaves out capture through excited or hydrogen-like states, other vibrations, Auger capture and light, so a real one can be far larger. The carrier is taken to be in its band, though many oxides trap holes by themselves. A host's atom between the sites, with an empty site beside it, has sometimes just swung aside by about 1 Å, with its bonds whole. A small v is a vacancy.", "notes_with_values_in_HSE06_unless_they_name_another_method": ["In this host HSE06 traps a hole with no defect, about 0.13 eV from its band's edge. So a defect binds one only by as much as its level is deeper than that.", "Some of these results are doubtful; see the notes after them."], "band_gap_eV": {"HSE06": 5.66, "DD-r²SCAN": 6.82, "HISS": 6.42, "r²SCAN": 4.67}, "level_above_valence_band_eV": {"HSE06": 5.33, "DD-r²SCAN": 6.17, "HISS": 6.07, "r²SCAN": 4.62}, "distance_between_the_minima_u½Å": {"HSE06": 4.64, "DD-r²SCAN": 4.63, "HISS": 4.6, "r²SCAN": 4.14}, "longest_move_of_an_atom_Å": {"HSE06": 0.35, "DD-r²SCAN": 0.36, "HISS": 0.35, "r²SCAN": 0.28}, "part_of_each_relaxation_energy_from_ions_beyond_the_cell_eV": 0.29, "states": [{"charge": 0, "net_spin_μB": 1, "structure_in_HSE06": "One Hf lies on a 6-fold site of Y, with 6 O at 2.11 to 2.24 Å.", "relaxation_energy_eV": {"HSE06": 1.26, "DD-r²SCAN": 1.3, "HISS": 1.33, "r²SCAN": 1.16}, "phonon_energy_meV": {"HSE06": 25, "DD-r²SCAN": 25, "HISS": 25, "r²SCAN": 24}, "Huang_Rhys_factor": {"HSE06": 43.0, "DD-r²SCAN": 44.0, "HISS": 45.0, "r²SCAN": 39.0}}, {"charge": -1, "net_spin_μB": 0, "structure_in_HSE06": "One Hf lies 0.43 Å from a 6-fold site of Y, with 6 O at 2.08 to 2.86 Å.", "relaxation_is_a_rough_one_from_an_extended_curve_in": "r²SCAN", "relaxation_energy_eV": {"HSE06": 0.94, "DD-r²SCAN": 1.03, "HISS": 1.01, "r²SCAN": 0.8}, "phonon_energy_meV": {"HSE06": 19, "DD-r²SCAN": 19, "HISS": 20, "r²SCAN": 19}, "Huang_Rhys_factor": {"HSE06": 38.0, "DD-r²SCAN": 42.0, "HISS": 41.0, "r²SCAN": 31.0}}], "electron_capture": {"reaction": "Hf_Y(0) + e⁻ → Hf_Y(-1)", "centre": "neutral", "energy_released_eV": {"HSE06": 0.32, "DD-r²SCAN": 0.65, "HISS": 0.35, "r²SCAN": 0.05}, "barrier_on_the_curves_eV": {"DD-r²SCAN": 0.06}, "Marcus's_barrier_eV": {"HSE06": 0.14, "DD-r²SCAN": 0.06, "HISS": 0.14, "r²SCAN": 0.22}, "absorbed_light_that_frees_the_carrier_eV": {"HSE06": 1.59, "DD-r²SCAN": 1.95, "HISS": 1.68, "r²SCAN": 1.2}, "direct_multiphonon_cross_section_at_300_K_cm²": {"HSE06": 4.3e-16, "DD-r²SCAN": 1.8e-14, "HISS": 2.9e-16, "r²SCAN": 1.3e-17}, "its_range_among_the_hybrids_in_decades": 1.8, "in_HSE06": {"coupling_eV_per_u½Å": 0.048, "coupling_taken_at": "Hf_Y(-1)", "Sommerfeld_factor_at_300_K": 1.0, "coefficient_at_300_K_cm³_per_s": 7e-09, "cross_section_cm²": {"150 K": 2.3e-17, "450 K": 1.5e-15}, "its_activation_energy_near_300_K_eV": 0.09}}, "hole_capture": {"reaction": "Hf_Y(-1) + h⁺ → Hf_Y(0)", "centre": "attractive", "energy_released_eV": {"HSE06": 5.33, "DD-r²SCAN": 6.17, "HISS": 6.07, "r²SCAN": 4.62}, "barrier_on_the_curves_eV": {"HSE06": "over 2.5", "DD-r²SCAN": "over 2.5", "HISS": "over 2.5", "r²SCAN": "over 2.5"}, "Marcus's_barrier_eV": {"HSE06": "over 2.5", "DD-r²SCAN": "over 2.5", "HISS": "over 2.5", "r²SCAN": "over 2.5"}, "emitted_light_eV": {"HSE06": 4.07, "DD-r²SCAN": 4.86, "HISS": 4.74, "r²SCAN": 3.47}, "its_width_at_0_K_eV": {"HSE06": 0.46, "DD-r²SCAN": 0.46, "HISS": 0.47, "r²SCAN": 0.46}, "doubts_on_the_cross_section": "In HSE06 the capture releases over three times its relaxation energy, where one vibration gives far too little, and other routes usually take over. An attractive centre often captures much faster through its hydrogen-like states.", "direct_multiphonon_cross_section_at_300_K_cm²": {"HSE06": "under 1e-24", "DD-r²SCAN": "under 1e-24", "HISS": "under 1e-24", "r²SCAN": "under 1e-24"}, "in_HSE06": {"coupling_eV_per_u½Å": 0.018, "coupling_taken_at": "Hf_Y(-1)", "Sommerfeld_factor_at_300_K": 20.0}}, "agreement_between_methods": {"the_level_lies": {"in the gap's upper half": "HSE06, DD-r²SCAN, HISS and r²SCAN"}, "the_lower_barrier_on_the_curves_is": {"the electron's": "HSE06, DD-r²SCAN, HISS and r²SCAN"}, "the_electron's_capture_is": {"not inverted": "HSE06, DD-r²SCAN, HISS and r²SCAN"}, "the_hole's_capture_is": {"inverted": "HSE06, DD-r²SCAN, HISS and r²SCAN"}, "range_of_λ_among_the_hybrids_as_percent_of_its_mean": 6}, "atoms_in_HSE06": {"orbital_that_takes_the_carrier": "By Löwdin's projections at x = 0.5 and one k-point, which can make like atoms differ, it has 29% on Hf1 (mostly d), 16% on Y3 (mostly d), 16% on Y4 (mostly d) and 15% on Y5 (mostly d), and 2% on the half of the atoms that is furthest from the defect.", "bonds_and_near_distances_that_change_most_Å_from_0_to_-1": ["O5–Hf1 2.215 → 2.855", "O5–Y1 2.338 → 2.181", "Y6–O5 2.309 → 2.179", "Y2–O5 2.370 → 2.250", "O6–Hf1 2.236 → 2.352", "Y4–O7 2.374 → 2.480"], "columns": "atom | place at x = 0, in Å from the defect's middle | move to x = 1, in Å | moments at x = 0 and 1, in μB | Bader charges likewise", "nearest_atoms": ["Hf1 | 0.00 0.00 0.00 | -0.16 -0.15 0.21 | 0.22 0.00 | 2.40 1.83", "O1 | -0.98 -1.48 -1.13 | 0.00 -0.02 -0.02 | 0.03 0.00 | -1.49 -1.48", "O2 | -1.48 0.88 1.22 | -0.10 0.09 0.06 | 0.04 0.00 | -1.49 -1.47", "O3 | 1.29 -1.49 0.79 | 0.03 -0.01 -0.02 | 0.04 0.00 | -1.49 -1.48", "O4 | 1.25 1.23 1.33 | -0.05 -0.04 -0.01 | 0.00 0.00 | -1.48 -1.49", "O5 | 1.57 0.73 -1.39 | 0.25 0.18 -0.17 | 0.01 0.00 | -1.48 -1.48", "O6 | -1.14 1.24 -1.47 | 0.01 -0.02 0.03 | 0.00 0.00 | -1.48 -1.49", "Y1 | 2.71 2.32 -0.10 | -0.01 -0.01 -0.03 | 0.00 0.00 | 2.25 2.24", "Y2 | 0.41 2.31 -2.72 | 0.04 -0.03 0.03 | 0.00 0.00 | 2.23 2.23", "Y3 | 0.36 -2.87 2.48 | -0.04 0.04 -0.03 | 0.16 0.00 | 2.17 2.13", "Y4 | -2.49 -0.39 2.86 | 0.06 -0.04 -0.03 | 0.15 0.00 | 2.18 2.13", "Y5 | -2.50 -2.88 0.00 | 0.02 0.02 0.03 | 0.14 0.00 | 2.18 2.15", "Y6 | 2.72 -0.33 -3.08 | 0.03 0.03 -0.03 | 0.00 0.00 | 2.23 2.23", "O7 | -3.94 1.29 3.70 | -0.01 0.03 0.01 | 0.00 0.00 | -1.49 -1.49"]}, "curves_in_HSE06": {"columns": "x | Q in u½Å | the cell's energy in eV above its own minimum, of Hf_Y(0) | of Hf_Y(-1). Brackets mark a point that the curve leaves out, as one charge's electrons are changing their state there or before it, and a dash one that wasn't obtained.", "points": ["-0.87 | -4.05 | 2.636 | –", "-0.71 | -3.28 | 1.462 | (2.119)", "-0.52 | -2.42 | 0.656 | (1.431)", "-0.34 | -1.60 | 0.240 | (1.064)", "0.00 | 0.00 | 0.000 | 0.645", "0.25 | 1.16 | 0.080 | 0.404", "0.50 | 2.32 | 0.281 | 0.196", "0.75 | 3.48 | 0.579 | 0.053", "1.00 | 4.64 | 0.971 | 0.000", "1.41 | 6.56 | 1.848 | 0.171", "1.76 | 8.18 | 2.845 | 0.622", "2.12 | 9.83 | 4.140 | 1.416", "2.48 | 11.52 | 5.788 | 2.614"]}, "host_crystal": {"primitive_cell_Å": ["5.3045 5.3045 5.3045", "5.3045 -5.3045 -5.3045", "-5.3045 5.3045 -5.3045"], "supercell_matrix": [[-1, 1, 0], [0, -1, 1], [1, 2, 1]], "nearest_image_Å": 15, "means_over_directions_in_r²SCAN": {"optical_permittivity": 3.75, "static_permittivity": 12.8, "mean_longitudinal_optical_phonon_meV": 74}, "masses_of_one_band_and_valley_in_HSE06": {"electron": {"density_of_states": 0.52, "harmonic_mean": 0.52}, "hole": {"density_of_states": 2.9, "harmonic_mean": 2.5}}}, "notes_on_the_results": {"notes_with_values_in_HSE06_unless_they_name_another_method": ["This Hf_Y(0) lies 0.12 eV above the lowest that was found at that charge, which lies on site 1 of Y's 2 kinds (6 O at a mean 2.28 Å in the crystal). The level between the two charges' lowest states, which needs a change of site, is at 5.45 eV from the valence band's edge.", "At the other charge's structure Hf_Y(-1) has a lower electronic state than the one whose values are given: by 0.07 eV in HSE06 (net spin 0 μB), 0.10 eV in DD-r²SCAN (net spin 0 μB) and 0.10 eV in HISS (net spin 0 μB)."]}, "run_times": ["HSE06 relaxation and search for lower electronic states in our DFT code, 4 runs (160 atoms): 36 to 42 s each on one H100.", "HSE06 in our DFT code: both charges' relaxations, the points of both curves, and the searches for lower electronic states (160 atoms): 241 s on one H100.", "HSE06 relaxation of the perfect supercell, and band edges in the primitive cell, in our DFT code (160 atoms): 20 s on one H200.", "HSE06 electron–phonon couplings with the band edges in our DFT code (160 atoms): 149 s on one H100.", "DD-r²SCAN in our DFT code: both charges' relaxations, the points of both curves, and the searches for lower electronic states (160 atoms): 382 s on one H100.", "DD-r²SCAN relaxation of the perfect supercell, and band edges in the primitive cell, in our DFT code (160 atoms): 20 s on one H200.", "HISS in our DFT code: both charges' relaxations, the points of both curves, and the searches for lower electronic states (160 atoms): 335 s on one H100.", "HISS relaxation of the perfect supercell, and band edges in the primitive cell, in our DFT code (160 atoms): 37 s on one H200.", "r²SCAN in our DFT code: both charges' relaxations, the points of both curves, and the searches for lower electronic states (160 atoms): 1,694 s on 32 vCPUs (AMD EPYC 9755).", "r²SCAN relaxation of the perfect supercell, and band edges in the primitive cell, in our DFT code (160 atoms): 18 s on 32 vCPUs (AMD EPYC)."]}